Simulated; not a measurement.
{"formula": "Cs2NaTiF6", "space_group": "C2/m", "property": "infrared spectrum", "method": {"name": "r²SCAN+U (U = 1.4 eV on Ti), from the harmonic vibrations at Γ and the Born charges, with those charges from Berry phases, and with the electronic permittivity in HSE06", "program": "dft", "known_error": "In our tests of r²SCAN on 200 measured infrared and Raman lines of 41 crystals, half of the frequencies were within 1.6% and nine in ten within 7%, soft ones worst, but no intensity was compared with a measurement; none of those tests was on a magnet."}, "notes": ["In our tests HSE06's electronic permittivity was 5% below the measured one in MnO, and 7 to 25% below PBEsol+U's in four oxides.", "By symmetry, the optical modes are 16Ag + 11Bg, seen in Raman spectra alone; and 12Au + 18Bu, seen in infrared spectra alone.", "Only a few kinds of bond are examined in naming a mode's motion, so it may also stretch others.", "The lines are at their harmonic, transverse frequencies, and a negative one is imaginary. Stability away from Γ wasn't calculated. Intensities are areas, averaged over directions and for a mole of the formula as it's written. A relative one has the largest as 100, and is null where symmetry forbids the line. Brackets give the direction of the field that is absorbed. Only the main shares of the kinetic energy are given.", "The remaining notes are on the crystal's structure and ground state.", "In our tests on five chlorides and bromides, the gap in r²SCAN with a U was up to 1.5 eV too narrow. We have tested no fluoride, whose gap may be several eV too narrow.", "r²SCAN+U can choose the wrong magnetic order, or give one to a crystal that really has none.", "A U can give moments to a compound with one d electron that really has none, as it does the metal SrVO₃, and VO₂, whose ions really pair.", "With a U, an order of the d orbitals can distort a crystal far more than it really does."], "caution": "Some of these results are doubtful; see the notes after them.", "values": {"infrared_active_lines": 30, "strongest_line_cm-1": null, "as_calculated_for_the_unstable_structure": {"strongest_line_cm-1": 482, "its_intensity_km_per_mol": 546, "total_intensity_km_per_mol": 2278, "highest_polar_longitudinal_frequency_cm-1": 559, "lines": [{"frequency_cm-1": -91, "symmetry": "Bg", "relative_intensity": null, "raman_active": true, "kinetic_energy": "F 80%", "motion": "stretches Ti–F antisymmetrically"}, {"frequency_cm-1": 50, "symmetry": "Bg", "relative_intensity": null, "raman_active": true, "kinetic_energy": "Cs 67%, F 32%"}, {"frequency_cm-1": 54, "symmetry": "Au (∥ b)", "relative_intensity": 0, "raman_active": false, "kinetic_energy": "Cs 76%"}, {"frequency_cm-1": 54, "symmetry": "Ag", "relative_intensity": null, "raman_active": true, "kinetic_energy": "Cs 77%, F 20%"}, {"frequency_cm-1": 55, "symmetry": "Bu (⊥ b)", "relative_intensity": 0, "raman_active": false, "kinetic_energy": "Cs 77%"}, {"frequency_cm-1": 59, "symmetry": "Ag", "relative_intensity": null, "raman_active": true, "kinetic_energy": "Cs 99%"}, {"frequency_cm-1": 63, "symmetry": "Bu (⊥ b)", "relative_intensity": 0, "raman_active": false, "kinetic_energy": "Cs 98%"}, {"frequency_cm-1": 70, "symmetry": "Ag", "relative_intensity": null, "raman_active": true, "kinetic_energy": "Cs 98%"}, {"frequency_cm-1": 73, "symmetry": "Ag", "relative_intensity": null, "raman_active": true, "kinetic_energy": "Cs 99%"}, {"frequency_cm-1": 77, "symmetry": "Bg", "relative_intensity": null, "raman_active": true, "kinetic_energy": "Cs 73%, F 27%"}, {"frequency_cm-1": 79, "symmetry": "Bu (⊥ b)", "relative_intensity": 12, "raman_active": false, "kinetic_energy": "Cs 42%, F 37%"}, {"frequency_cm-1": 86, "symmetry": "Bg", "relative_intensity": null, "raman_active": true, "kinetic_energy": "F 53%, Cs 44%"}, {"frequency_cm-1": 86, "symmetry": "Ag", "relative_intensity": null, "raman_active": true, "kinetic_energy": "F 77%, Cs 22%", "motion": "turns TiF₆ groups"}, {"frequency_cm-1": 89, "symmetry": "Bg", "relative_intensity": null, "raman_active": true, "kinetic_energy": "F 96%", "motion": "turns TiF₆ groups"}, {"frequency_cm-1": 91, "symmetry": "Au (∥ b)", "relative_intensity": 9, "raman_active": false, "kinetic_energy": "F 40%, Cs 39%"}, {"frequency_cm-1": 94, "symmetry": "Bu (⊥ b)", "relative_intensity": 9, "raman_active": false, "kinetic_energy": "F 40%, Cs 38%"}, {"frequency_cm-1": 101, "symmetry": "Bg", "relative_intensity": null, "raman_active": true, "kinetic_energy": "F 99%", "motion": "turns TiF₆ groups"}, {"frequency_cm-1": 103, "symmetry": "Au (∥ b)", "relative_intensity": 8, "raman_active": false, "kinetic_energy": "F 53%, Cs 26%, Ti 21%", "motion": "shifts TiF₆ groups"}, {"frequency_cm-1": 107, "symmetry": "Bu (⊥ b)", "relative_intensity": 8, "raman_active": false, "kinetic_energy": "F 52%, Cs 26%, Ti 22%", "motion": "shifts TiF₆ groups"}, {"frequency_cm-1": 117, "symmetry": "Bg", "relative_intensity": null, "raman_active": true, "kinetic_energy": "F 95%", "motion": "turns TiF₆ groups"}, {"frequency_cm-1": 125, "symmetry": "Ag", "relative_intensity": null, "raman_active": true, "kinetic_energy": "F 95%", "motion": "turns TiF₆ groups"}, {"frequency_cm-1": 135, "symmetry": "Bu (⊥ b)", "relative_intensity": 0, "raman_active": false, "kinetic_energy": "F 61%, Ti 36%", "motion": "shifts TiF₆ groups"}, {"frequency_cm-1": 145, "symmetry": "Au (∥ b)", "relative_intensity": 0, "raman_active": false, "kinetic_energy": "F 99%", "motion": "bends TiF₆ groups"}, {"frequency_cm-1": 153, "symmetry": "Au (∥ b)", "relative_intensity": 2, "raman_active": false, "kinetic_energy": "F 98%", "motion": "bends TiF₆ groups"}, {"frequency_cm-1": 154, "symmetry": "Bu (⊥ b)", "relative_intensity": 3, "raman_active": false, "kinetic_energy": "F 97%", "motion": "bends TiF₆ groups"}, {"frequency_cm-1": 167, "symmetry": "Au (∥ b)", "relative_intensity": 0, "raman_active": false, "kinetic_energy": "F 100%", "motion": "bends TiF₆ groups"}, {"frequency_cm-1": 184, "symmetry": "Ag", "relative_intensity": null, "raman_active": true, "kinetic_energy": "F 84%, Na 16%", "motion": "bends TiF₆ groups"}, {"frequency_cm-1": 189, "symmetry": "Bu (⊥ b)", "relative_intensity": 7, "raman_active": false, "kinetic_energy": "F 93%", "motion": "bends TiF₆ groups"}, {"frequency_cm-1": 191, "symmetry": "Bg", "relative_intensity": null, "raman_active": true, "kinetic_energy": "F 96%", "motion": "stretches Ti–F antisymmetrically"}, {"frequency_cm-1": 196, "symmetry": "Ag", "relative_intensity": null, "raman_active": true, "kinetic_energy": "F 76%, Na 23%", "motion": "bends TiF₆ groups"}, {"frequency_cm-1": 197, "symmetry": "Au (∥ b)", "relative_intensity": 0, "raman_active": false, "kinetic_energy": "F 100%", "motion": "bends TiF₆ groups"}, {"frequency_cm-1": 200, "symmetry": "Au (∥ b)", "relative_intensity": 12, "raman_active": false, "kinetic_energy": "Na 65%, F 32%"}, {"frequency_cm-1": 203, "symmetry": "Bu (⊥ b)", "relative_intensity": 11, "raman_active": false, "kinetic_energy": "Na 62%, F 34%"}, {"frequency_cm-1": 207, "symmetry": "Ag", "relative_intensity": null, "raman_active": true, "kinetic_energy": "Na 89%"}, {"frequency_cm-1": 217, "symmetry": "Bg", "relative_intensity": null, "raman_active": true, "kinetic_energy": "F 52%, Na 48%"}, {"frequency_cm-1": 222, "symmetry": "Bg", "relative_intensity": null, "raman_active": true, "kinetic_energy": "F 83%, Na 17%", "motion": "bends TiF₆ groups"}, {"frequency_cm-1": 231, "symmetry": "Bu (⊥ b)", "relative_intensity": 31, "raman_active": false, "kinetic_energy": "Na 55%, F 39%"}, {"frequency_cm-1": 237, "symmetry": "Ag", "relative_intensity": null, "raman_active": true, "kinetic_energy": "F 84%, Na 16%", "motion": "bends TiF₆ groups"}, {"frequency_cm-1": 243, "symmetry": "Ag", "relative_intensity": null, "raman_active": true, "kinetic_energy": "F 92%", "motion": "bends TiF₆ groups"}, {"frequency_cm-1": 243, "symmetry": "Bg", "relative_intensity": null, "raman_active": true, "kinetic_energy": "F 87%", "motion": "bends TiF₆ groups"}, {"frequency_cm-1": 247, "symmetry": "Bu (⊥ b)", "relative_intensity": 11, "raman_active": false, "kinetic_energy": "F 79%, Ti 18%", "motion": "bends TiF₆ groups"}, {"frequency_cm-1": 249, "symmetry": "Au (∥ b)", "relative_intensity": 12, "raman_active": false, "kinetic_energy": "F 78%, Ti 20%", "motion": "bends TiF₆ groups"}, {"frequency_cm-1": 272, "symmetry": "Bu (⊥ b)", "relative_intensity": 0, "raman_active": false, "kinetic_energy": "F 53%, Ti 27%, Na 19%", "motion": "bends TiF₆ groups"}, {"frequency_cm-1": 275, "symmetry": "Au (∥ b)", "relative_intensity": 0, "raman_active": false, "kinetic_energy": "F 54%, Ti 30%, Na 16%", "motion": "bends TiF₆ groups"}, {"frequency_cm-1": 277, "symmetry": "Ag", "relative_intensity": null, "raman_active": true, "kinetic_energy": "F 63%, Na 36%", "motion": "bends TiF₆ groups"}, {"frequency_cm-1": 282, "symmetry": "Bu (⊥ b)", "relative_intensity": 0, "raman_active": false, "kinetic_energy": "F 55%, Ti 26%, Na 19%", "motion": "bends TiF₆ groups"}, {"frequency_cm-1": 296, "symmetry": "Bu (⊥ b)", "relative_intensity": 3, "raman_active": false, "kinetic_energy": "F 80%, Ti 18%", "motion": "bends TiF₆ groups"}, {"frequency_cm-1": 385, "symmetry": "Ag", "relative_intensity": null, "raman_active": true, "kinetic_energy": "F 99%", "motion": "stretches Ti–F antisymmetrically"}, {"frequency_cm-1": 400, "symmetry": "Ag", "relative_intensity": null, "raman_active": true, "kinetic_energy": "F 98%", "motion": "stretches Ti–F antisymmetrically"}, {"frequency_cm-1": 454, "symmetry": "Bu (⊥ b)", "relative_intensity": 93, "raman_active": false, "kinetic_energy": "F 52%, Ti 47%", "motion": "stretches Ti–F antisymmetrically"}, {"frequency_cm-1": 461, "symmetry": "Bu (⊥ b)", "relative_intensity": 18, "raman_active": false, "kinetic_energy": "F 52%, Ti 47%", "motion": "stretches Ti–F antisymmetrically"}, {"frequency_cm-1": 473, "symmetry": "Bu (⊥ b)", "relative_intensity": 64, "raman_active": false, "kinetic_energy": "F 57%, Ti 42%", "motion": "stretches Ti–F antisymmetrically"}, {"frequency_cm-1": 482, "symmetry": "Au (∥ b)", "relative_intensity": 100, "raman_active": false, "kinetic_energy": "F 54%, Ti 46%", "motion": "stretches Ti–F antisymmetrically"}, {"frequency_cm-1": 491, "symmetry": "Au (∥ b)", "relative_intensity": 1, "raman_active": false, "kinetic_energy": "F 53%, Ti 47%", "motion": "stretches Ti–F antisymmetrically"}, {"frequency_cm-1": 502, "symmetry": "Ag", "relative_intensity": null, "raman_active": true, "kinetic_energy": "F 100%", "motion": "stretches Ti–F symmetrically"}, {"frequency_cm-1": 517, "symmetry": "Ag", "relative_intensity": null, "raman_active": true, "kinetic_energy": "F 99%", "motion": "stretches Ti–F symmetrically"}, {"frequency_cm-1": 538, "symmetry": "Bu (⊥ b)", "relative_intensity": 2, "raman_active": false, "kinetic_energy": "F 52%, Ti 46%", "motion": "stretches Ti–F antisymmetrically"}]}}, "structure": {"cell": {"a": 10.914, "b": 6.316, "c": 10.804, "beta": 109.77}, "sites": [["Cs", "4i", 0.1311, 0, 0.3817], ["Cs", "4i", 0.2797, 0, 0.8464], ["Na", "4i", 0.406, 0, 0.2096], ["Ti", "2a", 0, 0, 0], ["Ti", "2d", 0, 0.5, 0.5], ["F", "4i", 0.1903, 0, 0.1109], ["F", "4i", 0.3935, 0, 0.6194], ["F", "8j", 0.037, 0.2274, 0.8918], ["F", "8j", 0.1073, 0.28, 0.6159]], "relaxed_in": "r²SCAN+U (U = 1.4 eV on Ti)", "starting_structure": "a calculated one from the Materials Project"}, "ground_state": {"method": "r²SCAN+U", "program": "dft", "energy_above_hull_meV_per_atom": 0, "magnetic_order": "ferromagnetic", "kind_of_order_is_decided_in_this_method": false}, "notes_on_the_results": {"notes": ["The second strongest line, at 454 cm⁻¹, is 93% as strong as the strongest, so a small error could make them change places. No line or strength counts as a value, since the structure is unstable.", "The Born charges, as means over directions and each element's atoms, are 1.35 for Cs, 1.13 for Na, 3.24 for Ti and −1.18 for F. A line's dipole needn't follow from the mean Born charges, since their principal values run from −1.72 to −0.84 for F.", "An imaginary frequency means that in r²SCAN+U the crystal would distort along that vibration. Moving the atoms along the vibration at 91i cm⁻¹ would lower the space group to P-1.", "The remaining notes are on the crystal's structure and ground state.", "The crystal's relaxation began in space group R-3m with 20 atoms in the primitive cell, and didn't keep that symmetry.", "The magnetic order is undecided, since the lowest states are too close to rank with confidence."]}, "run_times": {"this_property": ["r²SCAN+U finite-difference Γ-point phonons with their ground state (20 atoms, 63 k-points, spin-polarised): 44 min on 16 vCPUs (Intel Xeon).", "r²SCAN+U single point with Berry-phase polarisation, 37 runs (20 atoms, 5×5×5 k-mesh, spin-polarised): 19 s to 2.8 min each on 16 vCPUs (Intel Xeon), summing to 57 min.", "HSE06 single point (20 atoms, 15 k-points, spin-polarised): 3.0 min on 16 vCPUs (Intel Xeon).", "HSE06 DFPT permittivity and Born charges with their ground state (20 atoms, 15 k-points, further k-points of its own for the field's response, spin-polarised): 5.1 min on 32 vCPUs (Intel Xeon).", "Together these used 31 vCPU-hours."]}}